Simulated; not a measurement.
{"formula": "FeRuO4", "space_group": "P2_1/c", "property": "surface energy and band edges", "of": {"face": "(0 0 1)", "termination": "O, with O at 0.08 Å and FeRu at 0.83 Å beneath it as cut"}, "method": {"name": "r²SCAN on a slab, with HSE06 for the band edges that are marked so", "program": "dft", "known_error": "Magnets with a gap are untested, and on ten faces of other crystals ionisation energies were on average 0.8 eV too low in r²SCAN and 0.4 eV off in HSE06, and up to 1.7 and 1.1 too low."}, "notes": ["The slab was started in the crystal's magnetic order, and no other was tried at the face.", "The band edges are the crystal's own, and leave out the face's states in the gap.", "The moments are sizes, for each element's outermost atoms, however deep those lie. Each is within a sphere whose radius is about 0.4 of its atom's shortest bond, so a change in that bond at the face changes the value by that alone.", "The cut breaks 8.1 Fe–O (2.03 Å) and 8.1 Ru–O (1.98 Å) bonds per nm², for the two new faces together.", "The slab's atoms weren't shaken in DFT, so any distortion that orders the orbitals at the face may have been missed. In our tests with a U on six faces whose ions have a choice of orbitals, shaking lowered two surface energies, by 12 and 23%.", "The slab is bare and stoichiometric. A learned potential (PET-OMat) chose its cut and starting positions, from which r²SCAN relaxed it, with its middle held. A reconstruction may have been missed.", "The remaining notes are on the crystal's structure and ground state.", "r²SCAN can choose the wrong magnetic order, or give one to a crystal that really has none."], "caution": "Some of these results are doubtful; see the notes after them.", "structure": {"cell": {"a": 5.459, "b": 4.518, "c": 5.473, "beta": 113.12}, "sites": [["Fe", "2a", 0, 0, 0], ["Ru", "2d", 0.5, 0, 0.5], ["O", "4e", 0.1606, 0.1985, 0.3542], ["O", "4e", 0.348, 0.7096, 0.6601]], "relaxed_in": "r²SCAN", "starting_structure": "a calculated one from the Alexandria database", "slab": {"atoms": 72, "thickness_A": 30.2, "surface_cell": {"a": 4.52, "b": 5.46, "gamma": 90.0}}}, "values": {"surface_energy_J_per_m2": 1.21, "ionisation_energy_eV": 6.09, "electron_affinity_eV": 5.76, "ionisation_energy_hse06_eV": 7.15, "electron_affinity_hse06_eV": 5.53, "gap_at_face_eV": 0.22, "filled_surface_states_above_valence_top_eV": 0.11, "tensile_surface_stress_averaged_over_directions_N_per_m": 1.4, "outer_atoms_move_out_from_slab_middle_A": {"O": -0.05}, "moment_within_spheres_of_topmost_atoms_μB": {"Ru": 1.04, "Fe": 3.41}, "their_moment_within_spheres_in_the_crystal_μB": {"Ru": 1.23, "Fe": 3.61}}, "ground_state": {"method": "r²SCAN", "program": "dft", "energy_above_hull_meV_per_atom": 0, "magnetic_order": "antiferromagnetic"}, "notes_on_the_results": {"notes": ["In r²SCAN+U (U = 2.5 eV on Fe) the crystal has a gap of 0.40 eV. Here it's relaxed and cut without the U, which our slabs keep only for closed shells, or for magnets with a clear gap. The slab's d or f electrons may still have settled in other orbitals than the crystal's, which isn't checked directly.", "Another cut of this face gives 1.31 J/m².", "The remaining notes are on the crystal's structure and ground state.", "In its magnetic order, a distortion shifts atoms by up to 0.05 Å, which is averaged out in the structure that is given.", "Without a U, the gap in r²SCAN of a compound with moments on an open d shell can be several times too narrow.", "The ground state leaves out spin–orbit coupling, which is strong on Ru, and can change or remove the moments, and with them the order and any gap."]}, "run_times": {"this_property": ["The learned potential PET-OMat, first guess at the structure, which DFT may not use (24 atoms): 9 s on 4 vCPUs (Intel Xeon).", "The learned potential PET-OMat, screening and relaxations of candidate slabs, 4 runs: from 86 s (at most 96 atoms, 1 face) to 5.2 min (at most 96 atoms, 10 faces) on 16 vCPUs (Intel Xeon), summing to 12 min.", "r²SCAN single point, 22 runs (spin-polarised): from 30 s (24 atoms, 168 k-points) to 15 min (96 atoms, 40 k-points, cell with vacuum) on 16 vCPUs, summing to 80 min.", "r²SCAN single point, 4 runs (144 atoms, 40 k-points, spin-polarised, cell with vacuum): 11 to 29 min each on 32 vCPUs (Intel Xeon), summing to 79 min.", "r²SCAN relaxation in a fixed cell, 12 runs (spin-polarised, cell with vacuum): from 1.7 min (72 atoms, 10 k-points, 7 steps) to 23 min (96 atoms, 24 k-points, 8 steps) on 16 vCPUs, summing to 75 min.", "r²SCAN relaxation in a fixed cell, 2 runs (144 atoms, 24 k-points, spin-polarised, cell with vacuum): 22 min (7 steps) and 34 min (16 steps) on 32 vCPUs (Intel Xeon).", "HSE06 single point with band energies (24 atoms, 32 k-points, bands at 7 k-points, spin-polarised): 1.9 min on 16 vCPUs (Intel Xeon).", "r²SCAN single point with band energies (24 atoms, 32 k-points, bands at 1 k-point, spin-polarised): 23 s on 4 vCPUs (Intel Xeon).", "r²SCAN single point with band energies, 5 runs (spin-polarised): from 23 s (24 atoms, 105 k-points, bands at 1 k-point) to 15 min (120 atoms, 21 k-points, bands at 18 k-points, cell with vacuum) on 16 vCPUs, summing to 38 min.", "HSE06 single point (96 atoms, 6 k-points, spin-polarised, cell with vacuum): 7.1 min on 32 vCPUs (AMD EPYC).", "HSE06 single point, 5 runs (spin-polarised, cell with vacuum): from 6.0 min (48 atoms, 12 k-points) to 20 min (72 atoms, 8 k-points) on 16 vCPUs, summing to 61 min.", "Together these used 148 vCPU-hours.", "These runs were for 6 cuts of its faces together."]}}